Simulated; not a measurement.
{"formula": "Gd", "space_group": "P6_3/mmc", "property": "electric field gradients and quadrupole couplings", "method": {"name": "r²SCAN", "program": "dft", "known_error": "In our tests on 74 crystals, none a known magnet or with a U, 83 quadrupole couplings lay typically 10% from the measured ones, but small ones can be far off, and in four salts with nearly degenerate d orbitals Fe's Mössbauer splittings were mostly 1.6 to 3 times too large."}, "notes": ["The gradients are for atoms at rest. Vzz is the tensor's principal value of largest size. A coupling is the size of eQVzz/h, for the isotope's tabulated quadrupole moment Q (Stone, IAEA, INDC(NDS)-0833, 2021). A site's number counts its element's sites in the structure's order.", "Spin–orbit coupling is left out, which can move the gradients at and beside Gd. In our tests it moved some heavy elements' by next to nothing, and Bi's in Bi₂Se₃ by over half.", "The gradient at Gd1 and Gd2 is less sure than the known error says: in our tests on three metals, Gd's was 0.4 to 1.6 times the measured one.", "The gradients are those of the magnetic state, whose order, uneven filling of the orbitals or slight distortion can give a site a gradient or an asymmetry that the structure's symmetry forbids. Where it makes a site's atoms differ, the largest is given. An NQR line leaves out the hyperfine field of that order, which would split it.", "The remaining notes are on the crystal's structure and ground state.", "r²SCAN can choose the wrong magnetic order in a metal."], "caution": "The crystal's structure or ground state is in some doubt; see the notes after the results.", "structure": {"cell": {"a": 3.664, "c": 11.835}, "sites": [["Gd", "2a", 0, 0, 0], ["Gd", "2c", "1/3", "2/3", 0.25]], "relaxed_in": "r²SCAN", "starting_structure": "a calculated one from the Materials Project"}, "values": {"sites": {"Gd1": {"Vzz_1e21_V_per_m2": 6.42, "asymmetry": 0.0, "Vzz_axis": "along c", "isotope": "155Gd", "quadrupole_coupling_size_MHz": 197, "highest_NQR_line_MHz": 98.6}, "Gd2": {"Vzz_1e21_V_per_m2": 2.09, "asymmetry": 0.0, "Vzz_axis": "along c", "isotope": "155Gd", "quadrupole_coupling_size_MHz": 64.1, "highest_NQR_line_MHz": 32.0}}}, "ground_state": {"method": "r²SCAN", "program": "dft", "energy_above_hull_meV_per_atom": 32, "magnetic_order": "antiferromagnetic"}, "notes_on_the_results": {"notes": ["The remaining notes are on the crystal's structure and ground state.", "Another structure of this formula, a measured one (COD 9010991) in space group P6_3/mmc too but with its atoms arranged differently, lies 32 meV per atom below the crystal.", "A non-collinear magnetic order, of which none was calculated, is likely to be lower.", "In its magnetic order, a distortion shifts atoms by up to 0.05 Å, which is averaged out in the structure that is given."]}, "run_times": {"this_property": ["r²SCAN single point with electric field gradients, 2 runs (4 atoms, spin-polarised): 1.9 min (3,388 k-points) and 3.9 min (9,610 k-points) on 16 vCPUs (AMD EPYC)."]}}